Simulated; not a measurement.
{"formula": "Ti5B2As", "space_group": "I4/mcm", "property": "magnetic ground state among collinear orders", "method": {"name": "r²SCAN", "program": "dft", "known_error": "On metals with no moment on V to Ni or in an f shell in our tests, it told rightly whether a magnet has a net moment or is an antiferromagnet in 4 of 7, gave moments to 7 of 18 that have no magnetic order, and made weak magnets' moments several times too large. Its competing phases and elements may have used any of our builds. Put on one zero, their energies agreed within 0.13 meV per atom in nine of ten, but about one magnetic run in fifty ended in another state."}, "notes": ["The moments are spins alone, and a site's is that within a sphere whose radius is about 0.4 of its atom's shortest bond.", "A label such as Ti1 counts that element's sites, in the structure's order.", "r²SCAN can give a metal moments that are too large, or that the real one lacks, and can choose the wrong order."], "caution": "Some of these results are doubtful; see the notes after them.", "structure": {"cell": {"a": 6.092, "c": 11.578}, "sites": [["Ti", "4c", 0, 0, 0], ["Ti", "16l", 0.172, 0.672, 0.1336], ["B", "8h", 0.3902, 0.8902, 0], ["As", "4a", 0, 0, 0.25]], "relaxed_in": "r²SCAN", "starting_structure": "a calculated one from the Alexandria database"}, "values": {"magnetic_order": "ferromagnetic", "kind_of_order_is_decided_in_this_method": false, "net_moment_μB_per_formula_unit": 2.65, "magnetisation_T": 0.29, "site_moments_μB": {"Ti1": 0.78, "Ti2": 0.25, "B": -0.04}, "spin_polarisation_at_fermi_level_percent": -51, "list_of_orders": [{"order": "parallel spins", "energy_meV_per_magnetic_atom": 0}, {"order": "spins opposed in none of the Ti2–Ti2 pairs at 2.96 Å, all at 3.01 Å, all at 3.41 Å and none of the Ti1–Ti1 pairs at 4.31 Å", "energy_meV_per_magnetic_atom": 4.1}, {"order": "spins opposed in 1/3 of the Ti2–Ti2 pairs at 2.96 Å, none at 3.01 Å, none at 3.41 Å and 1/4 of the Ti1–Ti1 pairs at 4.31 Å (0.2 to 0.8 μB on only 4/5 of the Ti)", "energy_meV_per_magnetic_atom": 5.5}]}, "ground_state": {"method": "r²SCAN", "program": "dft", "energy_above_hull_meV_per_atom": 57}, "notes_on_the_results": {"notes": ["By their coarse meshes of k-points, the list's energies can be several meV off.", "The polarisation is averaged over about 0.1 eV, and is negative since it favours the minority spin.", "The magnetic order is undecided, since the lowest states are too close to rank with confidence. One of them has opposed spins and no net moment, and the values are for another.", "This is the lowest state found from nine collinear starts. The list's distances and energies, per magnetic atom, are from rougher runs with fewer k-points, on the structure relaxed from parallel spins. With the two compared states relaxed and with the full k-points, the best other state (spins opposed in 1/3 of the Ti2–Ti2 pairs at 2.96 Å, none at 3.01 Å, none at 3.41 Å and 1/4 of Ti1–Ti1 at 4.31 Å) lies 0.4 meV per magnetic atom higher. Most of the moment lies outside the spheres of the atoms that count as magnetic, so these energies aren't couplings between those atoms' spins. The list leaves out further states, from +14.5 up. The atoms that count as magnetic here are 1/5 of the Ti."]}}